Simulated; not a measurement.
{"step": "Si–H → bare Si + H in a nearby bond, in a cell of charge +1", "site": "a dangling bond on Si, backed by two O and one Si", "place": "1.4 Å into the amorphous SiO₂ from interface 1, Si(111) under SiO₂", "stack": "SiO₂ on Si(111)", "series": ["H that leaves one passivated site, to end in a nearby bond (at H147, a dangling bond on Si, backed by two O and one Si) in a stack of SiO₂ on Si(111), by the charge"], "model": "The clean cell has 273 atoms and is 11.5 × 13.3 Å in the plane. It repeats 18 Å of Si and 12 Å of amorphous SiO₂, with no vacuum. In the plane the Si has r²SCAN's lattice constant (a = 5.444 Å). The film is one small, fully bonded network of about 2.3 g/cm³, which stands in for the glass. The channel's atoms with one, two and three bonds to O number 10, 1 and 0 at interface 1, and 10, 0 and 0 at interface 2. The cell is one of 48 networks that were annealed by switching bonds under a model of springs, with six H atoms on chosen sorts of site. The learned potential PET-MAD relaxed the lowest, and r²SCAN chose among eight for a low energy, a clean gap, a small field in the channel and a usual density. The cell was aged until 47 anneals and pushes with PET-MAD proposed nothing that r²SCAN put 0.01 eV lower. r²SCAN then relaxed its atoms and its period. A real interface has many local structures, and this is only one.", "method": "Plane-wave PAW DFT in our DFT code, with waves that fade out about a cutoff of 510 eV and end at 561, the one k-point (¼, ¼, ¼) and 0.01 eV of Gaussian smearing. A model of springs sketched routes for this step, with its possible partners and the sides from which they meet. PET-MAD and another learned potential followed those, and proposed 3 routes. The meta-GGA r²SCAN took a single point at each one's top, and relaxed the ends of each, with all atoms free in a fixed lattice. It ran a climbing-image nudged elastic band of five inner images on 1 of them. The screened hybrid HSE06 then relaxed that route's ends and band again. The values in the double range-separated hybrid HISS are single points on HSE06's structures. A charge's periodic images are removed by this study's own solution of Komsa and Pasquarello's model for layered dielectrics. A band edge is the bulk's in the same functional, lined up by the potential in its layer. Every functional's start, top and end were solved with a search for lower electronic states. This is one step at one site of one model, and another mechanism can be lower. The energies have no vibrations, tunnelling or temperature.", "known_errors": "Against 10 measured activation energies of H₂'s reaction with dangling bonds and of the H's loss, with zero-point terms, HSE06 was 0.35 eV off on average (16% of their size). That missed our marks, but beat predicting no change between like cases. The others' mean misses were: HISS 0.36 eV (17%), r²SCAN 0.39 eV (18%). At the Si and Ge of a channel, its barriers counted from H₂ in the gas were on average 0.33 eV too low (21%), and its energies to free an H atom 0.48 eV too high (18%). Some of the measured barriers count from H₂ dissolved in the oxide, which could move that first error by 0.1 eV (6%) either way. Those are all in Si, SiGe, SiC or SiO₂, and no other material's, passivant's or step's energy was checked. This stack's HSE06 barrier for holes from Si into amorphous SiO₂, as a mean over its interfaces, is 0.90 eV (20%) under the median of 4 laboratories' measurements. This stack's HSE06 barrier for electrons from the valence edge of Si into amorphous SiO₂, as a mean over its interfaces, is 0.34 eV (8%) under the median of 2 laboratories' measurements. In 162 cases drawn at random, a wider search from another seed found a top over 0.1 eV lower in r²SCAN for 11, by up to 1.05 eV (65% of its barrier). In 124 cases, VASP's r²SCAN barrier on the same structures differed by 0.01 eV on average (0.9%).", "notes": ["In HSE06, HISS and r²SCAN the start has a hole in the stack's own bands, or on atoms further from the site. Its energy then may depend on this thin cell, so no barrier or reaction energy uses it."], "conventions": "The reaction energy is the end's less the start's. Each is this route's own local minimum, with the reactants or the products side by side, and their lowest form can lie well under it. Atoms keep their numbers in the clean stack, but for added ones and the site's own H, which follow those, and z runs across the layers. Each near atom is given in one periodic image, so a bond may cross the cell's edge. An IAO charge is an atom's charge in our DFT code's intrinsic atomic orbitals. This thin cell's gap is wider than the bulk's, so it can hold a carrier on atoms that it would leave in a thick layer.", "bonds_in_HSE06": {"broken": ["Si126–Si135", "Si146–H274"], "formed": ["Si126–H274", "Si135–H274"]}, "reverse_barrier_eV": {"HSE06": 0.47, "HISS": 0.61, "r²SCAN": 0.43}, "eV over the neutral passivated site alone and a hole at the valence edge of Si": {"top": {"HSE06": 2.85, "HISS": 2.91, "r²SCAN": 2.96}, "end": {"HSE06": 2.38, "HISS": 2.3, "r²SCAN": 2.53}}, "paths": {"HSE06": {"distance_along_it_angstrom": [0.0, 0.17, 1.32, 2.0, 2.7, 3.29, 3.89], "uncorrected_energy_eV": [0.0, 0.0, 0.47, 1.64, 2.6, 2.25, 2.14], "lengths_angstrom": {"Si126–Si135": [2.36, 2.36, 2.37, 2.42, 2.56, 2.86, 3.11], "Si126–H274": [3.89, 3.89, 2.97, 2.35, 1.76, 1.62, 1.6], "Si135–H274": [3.17, 3.17, 2.71, 2.18, 1.8, 1.63, 1.6], "Si146–H274": [1.48, 1.48, 1.49, 1.61, 2.1, 2.46, 2.78]}}, "r²SCAN": {"distance_along_it_angstrom": [0.0, 0.12, 0.74, 2.04, 2.82, 3.51, 4.04], "uncorrected_energy_eV": [0.0, 0.0, 0.05, 1.46, 2.71, 2.36, 2.28], "lengths_angstrom": {"Si126–Si135": [2.36, 2.36, 2.36, 2.41, 2.55, 2.92, 3.12], "Si126–H274": [3.89, 3.91, 3.63, 2.41, 1.76, 1.61, 1.61], "Si135–H274": [3.17, 3.18, 3.07, 2.27, 1.81, 1.62, 1.6], "Si146–H274": [1.48, 1.48, 1.48, 1.59, 2.11, 2.55, 2.81]}}}, "hydrogen's_vibrations_in_r²SCAN": {"moving_atoms_with_all_others_held": ["H274"], "harmonic_modes_per_cm": {"start": [753, 811, 2178], "top": ["253i", 579, 852], "end": [355, 637, 1980]}, "zero_point_energy_to_add_eV": {"barrier": {"H": -0.143, "D": -0.101}, "reverse_barrier": {"H": -0.096, "D": -0.068}, "reaction_energy": {"H": -0.048, "D": -0.034}}}, "rates": {"about": "Estimates as (kT/h) exp(−barrier/kT), with any zero-point term above, and with no entropy or tunnelling. They are for atoms that already lie as at that end, so the supply of a reactant isn't in them. A barrier under 0.15 eV has none, nor has a path with no top between its ends, or an end that is held or that lies over a dip. The isotope ratio is from the harmonic partition functions of the modes above. An error of 0.1 eV is a factor of 18 at 125 °C, and of 6 at 400 °C.", "reverse at 125 °C": {"log10_per_second": {"HSE06": 8.2, "HISS": 6.4, "r²SCAN": 8.7}, "spread_in_decades": 2.3, "rate_over_that_with_D_for_every_moving_H": 2.5}, "reverse at 400 °C": {"log10_per_second": {"HSE06": 10.3, "HISS": 9.3, "r²SCAN": 10.6}, "spread_in_decades": 1.3, "rate_over_that_with_D_for_every_moving_H": 1.8}}, "electrons_in_HSE06": {"gap of Si, eV": 1.13, "start": {"iao_charges": {"H274": -0.14, "Si146": 1.19, "Si126": -0.09, "Si135": -0.1}, "hirshfeld_spins": {"Si1": 0.01, "Si2": 0.01, "Si18": 0.01, "Si3": 0.01}}, "top": {"iao_charges": {"H274": 0.01, "Si146": 1.12, "Si126": -0.04, "Si135": 0.03}, "hirshfeld_spins": {"Si146": 0.39, "Si135": 0.15, "Si129": 0.09, "H274": 0.06}, "localised orbitals over the valence edge of Si": [{"eV": -0.44, "spin": "up", "filling": 1.0, "largest_shares": {"Si146": 0.22, "Si135": 0.12, "H274": 0.1, "Si129": 0.08}}, {"eV": 0.74, "spin": "down", "filling": 0.0, "largest_shares": {"H274": 0.15, "Si135": 0.12, "Si129": 0.1, "Si146": 0.09}}]}, "end": {"iao_charges": {"H274": -0.11, "Si146": 1.04, "Si126": 0.13, "Si135": 0.13}, "hirshfeld_spins": {"Si146": 0.56, "Si135": 0.13}, "localised orbitals over the valence edge of Si": [{"eV": -0.63, "spin": "up", "filling": 1.0, "largest_shares": {"Si146": 0.27, "Si135": 0.1, "O199": 0.04, "O256": 0.04}}, {"eV": 1.02, "spin": "up", "filling": 0.0, "largest_shares": {"Si126": 0.11, "Si135": 0.09, "H274": 0.05, "Si114": 0.02}}]}}, "ends_in_HSE06": {"start": [{"atom": "H274", "bonds_angstrom": {"Si146": 1.48}}, {"atom": "Si146", "bonds_angstrom": {"H274": 1.48, "O256": 1.64, "O199": 1.649, "Si135": 2.345}, "bond_angles_degrees": [104.7, 108.3, 108.9, 110.1, 110.3, 114.5]}, {"atom": "Si126", "bonds_angstrom": {"Si138": 2.339, "Si114": 2.344, "Si135": 2.355, "Si134": 2.362}, "bond_angles_degrees": [106.0, 106.3, 109.9, 110.3, 111.0, 113.3]}, {"atom": "Si135", "bonds_angstrom": {"Si124": 2.343, "Si146": 2.345, "Si126": 2.355, "Si129": 2.366}, "bond_angles_degrees": [105.9, 107.4, 108.5, 109.0, 111.7, 114.2]}], "end": [{"atom": "H274", "bonds_angstrom": {"Si135": 1.595, "Si126": 1.604}, "bond_angles_degrees": [152.2]}, {"atom": "Si146", "bonds_angstrom": {"O256": 1.635, "O199": 1.646, "Si135": 2.366}, "bond_angles_degrees": [104.6, 107.5, 116.1]}, {"atom": "Si126", "bonds_angstrom": {"H274": 1.604, "Si114": 2.327, "Si138": 2.333, "Si134": 2.346}, "bond_angles_degrees": [93.8, 96.5, 112.3, 114.4, 117.5, 117.7]}, {"atom": "Si135", "bonds_angstrom": {"H274": 1.595, "Si124": 2.323, "Si129": 2.342, "Si146": 2.366}, "bond_angles_degrees": [86.9, 103.8, 108.2, 109.9, 118.1, 122.6]}]}, "near_atoms_in_HSE06_angstrom": {"start": {"H274": [0.72, 0.25, 2.07], "Si126": [-0.52, -0.88, -1.44], "Si135": [-0.54, 1.33, -0.63], "Si146": [-0.32, 1.23, 1.7], "Si134": [1.32, -2.15, -0.66], "O199": [-1.79, 0.68, 2.23], "O244": [1.03, -2.6, 0.92], "O217": [-2.32, -1.68, 1.06], "Si138": [-2.43, -1.92, -0.57], "Si124": [1.38, 2.44, -1.41], "O256": [0.11, 2.69, 2.3], "Si178": [-2.52, -0.77, 2.4], "Si123": [3.27, -0.86, -1.18], "Si129": [-2.57, 2.35, -1.28], "Si114": [-0.55, -0.9, -3.78], "O235": [3.64, 1.85, 1.1], "O220": [-1.91, -1.44, 3.71], "Si174": [1.12, 3.97, 2.34], "Si99": [1.38, 0.22, -4.54], "Si121": [1.43, -4.25, -1.69], "Si141": [1.27, 4.68, -0.71], "O152": [0.89, 1.22, 4.78], "Si127": [-2.44, -4.19, -1.31], "O232": [-2.51, 4.36, 1.14], "Si117": [-2.53, 2.41, -3.67], "Si144": [-2.56, 4.57, -0.5], "H153": [0.1, 1.62, 5.16], "Si97": [-0.58, -3.11, -4.58]}, "top, those over 0.1 Å from the start": {"H274": [0.0, 0.0, 0.0], "Si135": [-0.62, 1.52, -0.74], "Si146": [-0.41, 1.35, 1.55], "O256": [0.2, 2.63, 2.33], "Si129": [-2.71, 2.4, -1.39], "O152": [0.9, 1.12, 4.75], "H153": [0.08, 1.46, 5.1]}, "end, those over 0.1 Å from the start": {"H274": [-0.45, 0.13, -0.7], "Si126": [-0.52, -1.22, -1.57], "Si135": [-0.56, 1.71, -0.54], "Si146": [-0.31, 1.36, 1.79], "Si134": [1.39, -2.23, -0.64], "O217": [-2.26, -1.6, 1.04], "O256": [0.11, 2.79, 2.46], "Si129": [-2.65, 2.39, -1.34], "Si174": [1.16, 4.05, 2.4]}}, "run_times": ["r²SCAN relaxation in our DFT code (273 atoms): 68 s on 16 vCPUs (AMD EPYC).", "r²SCAN single point with a search for lower states in our DFT code, 4 runs (273 atoms): 159 to 439 s each on 16 vCPUs (AMD EPYC, Intel Xeon, Intel Xeon 6975P-C).", "sketches of the reaction's routes from a model of springs: 6 s on 2 vCPUs (AMD EPYC).", "searches for saddles and their ends with a learned potential, and not DFT (273 atoms): 33 s on one shared H100.", "r²SCAN single point in our DFT code, 3 runs (273 atoms): 119 to 361 s each on 16 vCPUs (AMD EPYC 9755, Intel Xeon).", "r²SCAN relaxation of a reaction's end in our DFT code, 6 runs (273 atoms): 163 to 550 s each on 16 vCPUs (AMD EPYC, Intel Xeon).", "search of the reaction's routes with the learned potential PET-MAD (273 atoms): 809 s on 16 vCPUs (AMD EPYC).", "r²SCAN elastic band in our DFT code (273 atoms): 1,281 s on 32 vCPUs (AMD EPYC).", "HSE06 relaxation in our DFT code (273 atoms): 340 s on 16 vCPUs (AMD EPYC).", "HSE06 single point with a search for lower states in our DFT code (273 atoms): 35 s on one H200.", "HSE06 relaxation of a reaction's end in our DFT code, 2 runs (273 atoms): 921 to 1,179 s each on 16 vCPUs (AMD EPYC 9755, Intel Xeon).", "HSE06 elastic band in our DFT code (273 atoms): 19,467 s on 32 vCPUs (Intel Xeon).", "HSE06 single point with a search for lower states in our DFT code, 3 runs (273 atoms): 39 to 44 s each on one H100.", "HISS single point with a search for lower states in our DFT code, 3 runs (273 atoms): 51 to 59 s each on one H100.", "HISS single point with a search for lower states in our DFT code (273 atoms): 85 s on one H200.", "r²SCAN displacements of hydrogen in our DFT code, 3 runs (273 atoms): 544 to 1,417 s each on 16 vCPUs (Intel Xeon)."]}